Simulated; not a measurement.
{"formula": "Sr2RhZn2", "space_group": "C2/m", "property": "Bader charges", "method": {"name": "r²SCAN, with Bader's analysis of the density", "program": "our DFT code", "known_error": "In our tests on over 100 crystals, our DFT code's and VASP's mean charges of an element differed by 0.01 e in the median, and by about 0.3 e at most, in perchlorates, where our DFT code's match a calculation with all the electrons."}, "notes": ["Sites are numbered by element in the order of the structure's list, and are given only where an element's atoms differ by 0.05 e or more.", "A Bader charge is not an oxidation state: in a salt it's usually smaller, and in an alloy it also counts how the atoms share the space.", "Our own script averages the atoms' charges, and gives any maximum of the density on a bond between two like atoms of a non-metal or metalloid to those atoms.", "Electrons between the atoms, as in an electride, count as an atom's unless the density has a maximum there."], "structure": {"cell": {"a": 11.397, "b": 4.319, "c": 11.396, "beta": 114.13}, "sites": [["Sr", "4i", -0.001, 0, 0.3398], ["Sr", "4i", 0.2006, 0, 0.1264], ["Rh", "4i", 0.3021, 0, 0.6709], ["Zn", "4i", 0.3026, 0, 0.4448], ["Zn", "4i", 0.4997, 0, 0.1171]], "relaxed_in": "r²SCAN", "starting_structure": "a calculated one from the Alexandria database"}, "values": {"mean_charges_e": {"Sr": 1.27, "Rh": -1.4, "Zn": -0.57}, "charges_of_unlike_sites_e": {"Zn1": -0.24, "Zn2": -0.91}, "mean_basin_volumes_Å3": {"Sr": 22.0, "Rh": 29.1, "Zn": 27.4}}, "ground_state": {"method": "r²SCAN", "program": "our DFT code", "energy_above_hull_meV_per_atom": 8, "magnetic_order": "none"}, "run_times": {"this_property": ["Our DFT code, r²SCAN single point with Bader charges (10 atoms, 400 k-points): 18 s on 16 vCPUs (AMD EPYC)."]}}